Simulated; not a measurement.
{"formula": "TiO2", "space_group": "Pbcn", "property": "quasiparticle band gap", "method": {"name": "G₀W₀ from r²SCAN with the DFT code's correction for the incomplete basis, without phonons or spin–orbit coupling", "program": "The DFT code, with the basis correction from", "known_error": "In our tests on 28 compounds of Ti, V or Cr, G₀W₀ from r²SCAN with the basis correction and the self-energy's diagonal alone missed 9 measured band gaps by 0.3 eV on average (by 6% in the median) and by 0.9 at worst, and was too wide in 7 and too narrow in 2. It lay from 0.27 eV below to 2.61 eV above the 19 measured optical gaps, which excitons can lower, and differed from them by 32% in the median. Spin–orbit coupling was included in 24 of those tests."}, "notes": ["Excitons absorb light below this gap: by some tens of meV in a covalent semiconductor, by up to several tenths of an eV in an oxide, and by 1 to 4 eV where molecular ions or separate groups, such as NO₂⁻ or VO₄³⁻, hold them.", "Coordinates of k are in the reciprocal axes of the conventional cell.", "The remaining notes are on the crystal's structure and ground state.", "A real form can lie above another if it is made at high pressure or temperature. DFT can also misrank two forms, as r²SCAN puts rutile above anatase, and hcp Co above bcc."], "values": {"band_gap_eV": 4.01, "gap_type": "indirect", "valence_top_at": "Γ", "conduction_bottom_at": "zone-boundary point k = (0, 0, 0.5)", "least_direct_gap_eV": 4.08, "least_direct_gap_at": "Γ", "numerical_error_eV": 0.25, "quasiparticle_weight_at_valence_top": 0.73, "quasiparticle_weight_at_conduction_bottom": 0.73, "gap_between_the_same_states_in_r²SCAN_eV": 3.05, "gap_between_the_same_states_with_bare_exchange_eV": 15.2}, "measured": ["Measured on TiO2 (Pbcn): band gap 3.18 eV (powder, nanostructure, valence-loss EELS and UV-VIS diffuse reflectance).", "Measured on TiO2 (anatase, I41/amd): smallest direct gap 3.5 eV."], "structure": {"cell": {"a": 4.545, "b": 5.513, "c": 4.894}, "sites": [["Ti", "4c", 0, 0.1757, 0.25], ["O", "8d", 0.2289, 0.1182, 0.5808]], "relaxed_in": "r²SCAN", "starting_structure": "a measured one from the Crystallography Open Database"}, "ground_state": {"method": "r²SCAN", "program": "dft", "energy_above_hull_meV_per_atom": 8, "band_gap_eV": 3.05, "magnetic_order": "none"}, "notes_on_the_results": {"notes": ["On 64 k-points, with the screening and the empty bands cut off at 100 eV, G₀W₀'s gap is an unconverged 4.11 eV between the final edge states. Extrapolating the mesh, from 32 and 64 points, changes that by 0.00 eV. The DFT code's own correction for the incomplete basis, taken from two further runs on that finer mesh, one without it and one with it and with the program's own choice of bands and screening cutoff, changes it by −0.10 eV. The numerical error is about ±0.25 eV, mostly from the basis. The basis's share of that error isn't measured for this crystal, but is taken as 40% of the correction, and at least 0.25 eV.", "The compact d levels of Ti converge very slowly with the basis in GW, so where they form a band edge, the gap rests on the DFT code's correction for that basis, and may be off by a few tenths of an eV. Its accuracy isn't established for Ti, where the error may be larger.", "As is usual, this G₀W₀ takes only the self-energy's diagonal, and linearises the quasiparticle equation. The weights Z are from the runs without the basis correction.", "The DFT code gives the quasiparticle levels and their correction for the basis, and our own scripts extrapolate them in k-points and interpolate them onto a denser mesh of k-points.", "The remaining notes are on the crystal's structure and ground state.", "The crystal lies 8 meV per atom above another structure of this formula, a measured one (COD 7206075) in space group I4_1/amd."]}, "run_times": {"this_property": ["G₀W₀@r²SCAN quasiparticle energies with their ground state (12 atoms, 32 k-points, 326 bands, 100 eV screening cutoff): 31 s on 4 vCPUs (AMD EPYC).", "G₀W₀@r²SCAN quasiparticle energies with their ground state (12 atoms, 64 k-points, 326 bands, 100 eV screening cutoff): 30 s on 16 vCPUs (AMD EPYC).", "r²SCAN single point with band energies (12 atoms, 72 k-points, bands at 17 k-points): 9 s on 4 vCPUs (AMD EPYC).", "G₀W₀@r²SCAN quasiparticle energies without the basis correction, with their ground state (12 atoms, 64 k-points, 326 bands, 100 eV screening cutoff): 2.8 min on 4 vCPUs (Intel Xeon).", "G₀W₀@r²SCAN quasiparticle energies with the basis correction, with their ground state (12 atoms, 64 k-points, 260 bands, 100 eV screening cutoff): 3.5 min on 4 vCPUs (Intel Xeon).", "Together these used 36 vCPU-minutes."]}}